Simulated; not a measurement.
{"material": "amorphous SiO₂/largely crystalline HfO₂ with an oxide layer of 75% Dy and 25% Y", "family": "dipole layers between amorphous silica and largely crystalline hafnia", "design": {"dopant": "Y", "codopant": "Dy", "share": 75}, "added_cations_1e14_per_cm2": {"Dy": 5.44, "Y": 1.81}, "method": "Learned potentials made this structure. NEP89 quenched the two films, and PET-MAD relaxed them, and then, with every mass set to 25 u, melted the middle of the stack at 5000 K, held it at 3200 K for 4.5 ps, cooled it to 1400 K in 9 ps and then to 100 K, and relaxed it. r²SCAN in our DFT code at 500 eV (PAW, Γ point, dipole correction) then relaxed it for up to 12 steps, towards 0.12 eV/Å. Atoms tagged 0 stayed where the potentials put them, and those tagged 2 moved as one body. The undoped stacks' and crystalline oxides' values were calculated beforehand in our DFT code, with the same PAW files. A threshold shift is the vacuum step of a blank, which is the same stack with a layer of HfO₂, less this stack's. The learned potential is poor for open 4f shells, so it melted Y in place of Dy, and only the DFT relaxation tells the two apart. There Dy is trivalent, with its 4f electrons held in the core, so their levels are left out of the gap.", "check_against_measurements": "This method missed its check: for six elements, differences between mean shifts were 0.32 V off, where 0.25 was allowed and predicting no change gives 0.44. That supports a large change's direction, and not its size. The other quantities are unchecked. Measured with Dy alone, in other stacks: about −0.25 V from a 1 nm cap, of which an unknown share reached the interface (Van Elshocht et al., Journal of Vacuum Science and Technology B 27, 209, 2009). Measured with Y alone, in other stacks: −0.14 V for 0.1 nm of its oxide, and −0.22 V for 0.7 nm (Zheng et al., IEEE Transactions on Electron Devices, 2022).", "limits": "There is no silicon channel, gate metal or fixed charge, and the layer was put at the interface by hand. The potentials have no explicit long-range electrostatics. PET-MAD's energies favour large dipoles more than r²SCAN's do, so it probably exaggerates differences between layers. The slab's free faces can set its gap. The melt's height is fixed by an assumed volume for each oxide, which the added thickness mostly repeats.", "note": "This is one small glass. Its step scatters from glass to glass by 0.6 to 1.2 V, depending on the layer, so only the mean of many is a prediction. A state's shares are as our DFT code divides it among the atoms, and another division would give other shares.", "caution": "Some of these results are doubtful; see the notes after them.", "zero_of_the_shifts": "The blank only adds HfO₂ to HfO₂, which should shift nothing, yet its vacuum step lies 0.26 ± 0.05 V from that of the stack with no layer, for an unknown cause. So the zero of these shifts is unsure by about that much, and those from the blank were mostly more negative than the measured ones.", "threshold_shift_of_all_cells_V": {"mean": -0.321, "standard_error": 0.068, "cells": 128, "mean_from_the_stack_with_no_layer": -0.056}, "r2SCAN": {"vacuum_step_hafnia_less_silica_eV": -1.944, "slab_gap_eV": 3.514, "highest_filled_state_shares": {"Si": 0.0, "O": 0.92, "Hf": 0.01, "Dy": 0.06, "Y": 0.0}, "lowest_empty_state_shares": {"Si": 0.0, "O": 0.4, "Hf": 0.6, "Dy": 0.0, "Y": 0.0}, "threshold_shift_V": 0.471, "largest_force_left_eV_per_angstrom": 0.073, "dopants": {"Dy": {"effective_coordination_number": 5.04, "oxygen_bond_angstrom": 2.258, "share_of_its_oxygens_on_Si": 0.17, "share_of_its_oxygens_on_Hf": 0.79}, "Y": {"effective_coordination_number": 4.68, "oxygen_bond_angstrom": 2.236, "share_of_its_oxygens_on_Si": 0.67, "share_of_its_oxygens_on_Hf": 0.44}}, "Si_O_Si_bridges": 43, "oxygens_on_one_Si": 10, "O_O_bonds": 0}, "structure_from_the_learned_potentials": {"cell_angstrom": [10.5, 10.5, 29.0], "elements": "Si Si O O O O O Si O O Si O O O Si O O O Si O O Si Si O O O O Si O O O O Si O Si O Si O Si O O O O O Si O Si Si Si O O Si Si O O O O O O Si O O O O O Si O Si Si O Si O O O O Hf O Hf Hf Hf O O O O O O Hf Hf Hf O O O Hf Hf Hf O O O O O Hf O O O O Hf Hf O O Hf O Hf O O O Hf Hf O O O Hf Hf O O Hf O Hf Hf O Hf O Hf O O O O O O O O O O O O O O Dy O Dy O O Dy O O O Y O Y Dy Dy O O O Dy", "tags": "00011101010000001100100100011011000111101101111110000000010110110001011022212212211211211212211211212222111122221212121212111122212211111111222211111111111111111111", "positions_angstrom": [[7.484, 8.54, 6.14], [7.099, 0.85, 6.129], [1.597, 6.34, 5.798], [2.377, 9.864, 12.608], [4.868, 4.9, 11.965], [6.264, 0.501, 12.086], [4.735, 9.194, 8.807], [1.722, 8.909, 13.722], [6.748, 2.186, 5.262], [8.801, 9.844, 12.017], [2.865, 2.581, 6.265], [6.34, 3.605, 7.373], [8.898, 7.745, 6.187], [1.711, 3.65, 5.829], [1.023, 4.974, 6.44], [5.766, 0.5, 7.029], [2.529, 5.772, 12.766], [7.876, 4.459, 12.72], [5.43, 6.338, 5.904], [4.28, 2.982, 5.625], [5.384, 2.67, 10.772], [6.027, 9.98, 8.279], [9.657, 0.68, 7.959], [9.768, 2.222, 11.423], [5.428, 6.012, 7.519], [2.886, 7.628, 7.755], [1.308, 4.886, 8.042], [4.108, 5.868, 13.036], [1.148, 6.313, 10.606], [9.919, 5.189, 6.248], [6.283, 0.528, 9.509], [4.469, 5.265, 14.526], [6.574, 5.019, 8.156], [10.076, 2.051, 8.753], [5.82, 3.424, 5.832], [1.468, 3.193, 10.052], [5.447, 1.058, 10.804], [10.359, 5.38, 12.733], [1.108, 6.271, 12.231], [6.456, 7.503, 5.474], [3.901, 0.55, 10.865], [9.107, 5.75, 10.479], [7.07, 8.876, 7.688], [0.794, 7.714, 13.016], [5.0, 4.207, 10.496], [6.274, 4.875, 9.729], [8.83, 5.609, 12.122], [2.473, 10.302, 11.046], [8.828, 9.252, 10.448], [3.097, 2.569, 7.865], [2.08, 8.963, 5.669], [1.762, 10.338, 6.499], [2.645, 7.499, 6.15], [8.332, 1.097, 7.149], [2.472, 10.2, 7.943], [7.482, 9.965, 5.329], [10.321, 6.966, 8.198], [2.566, 8.911, 10.183], [4.007, 6.961, 5.461], [10.258, 6.746, 9.84], [7.387, 8.576, 10.279], [2.395, 1.121, 5.744], [9.236, 10.195, 9.179], [3.663, 4.444, 9.595], [0.201, 0.15, 6.829], [9.241, 6.435, 7.077], [7.943, 5.784, 7.769], [0.318, 2.043, 10.248], [3.154, 8.936, 8.677], [10.052, 8.206, 10.472], [2.36, 3.787, 8.849], [5.884, 4.93, 5.176], [5.645, 4.254, 21.807], [5.648, 7.755, 21.801], [8.173, 0.761, 22.001], [6.695, 7.786, 19.679], [8.17, 7.759, 21.998], [4.389, 0.754, 23.384], [5.148, 0.678, 19.682], [9.638, 4.257, 23.396], [2.919, 7.751, 21.992], [3.408, 0.05, 19.12], [2.39, 5.932, 20.138], [0.398, 0.767, 21.803], [8.649, 0.659, 17.197], [6.389, 1.337, 18.2], [4.39, 4.252, 23.39], [8.486, 1.096, 19.116], [8.936, 8.644, 13.909], [5.679, 2.506, 23.764], [5.147, 7.991, 18.669], [0.394, 4.255, 21.813], [9.639, 7.758, 23.385], [6.064, 3.519, 18.428], [8.829, 4.441, 19.873], [3.239, 2.5, 23.819], [9.431, 7.65, 15.608], [0.983, 0.963, 17.523], [0.43, 9.509, 23.747], [9.89, 6.063, 19.782], [1.807, 9.505, 22.28], [0.396, 7.753, 21.803], [2.923, 0.758, 21.994], [3.24, 9.502, 23.805], [9.718, 2.73, 19.017], [1.412, 0.632, 19.412], [3.164, 4.093, 19.748], [6.831, 6.178, 15.865], [8.489, 6.012, 23.818], [9.642, 0.758, 23.388], [5.649, 0.765, 21.805], [1.803, 2.505, 22.293], [7.161, 5.901, 20.256], [5.678, 9.506, 23.752], [1.59, 9.19, 20.168], [7.055, 6.007, 22.29], [10.241, 0.507, 15.918], [8.17, 4.258, 22.01], [2.684, 8.181, 14.771], [3.24, 6.007, 23.816], [10.302, 8.052, 19.614], [7.057, 9.509, 22.288], [1.912, 2.452, 20.196], [8.345, 7.837, 18.49], [3.713, 4.812, 16.581], [7.38, 2.665, 20.141], [4.387, 7.752, 23.38], [1.802, 6.002, 22.292], [8.491, 9.508, 23.816], [8.434, 6.449, 16.956], [0.429, 6.009, 23.764], [7.055, 2.508, 22.295], [10.044, 5.351, 16.808], [9.838, 10.163, 19.528], [6.966, 8.72, 14.2], [0.933, 7.791, 18.043], [4.664, 2.6, 19.754], [4.665, 4.951, 18.624], [6.878, 9.8, 20.129], [1.93, 4.789, 15.698], [8.491, 2.507, 23.824], [5.678, 6.006, 23.757], [0.431, 2.504, 23.767], [2.919, 4.254, 22.007], [6.975, 2.285, 14.438], [8.655, 0.109, 14.613], [1.17, 6.815, 16.018], [8.307, 7.083, 12.662], [3.042, 7.726, 18.984], [10.374, 2.267, 15.298], [1.226, 0.683, 10.554], [6.559, 4.35, 14.517], [2.536, 3.724, 17.91], [0.531, 9.655, 14.549], [7.772, 4.61, 18.129], [6.357, 8.648, 12.118], [5.206, 9.808, 16.089], [8.276, 1.523, 12.817], [5.002, 7.925, 15.376], [0.577, 3.459, 16.937], [3.364, 6.749, 16.924], [5.423, 3.532, 16.529], [4.76, 7.346, 12.989], [6.76, 0.66, 15.894]]}, "structure_after_r2SCAN": {"cell_angstrom": [10.5, 10.5, 29.0], "elements": "Si Si O O O O O Si O O Si O O O Si O O O Si O O Si Si O O O O Si O O O O Si O Si O Si O Si O O O O O Si O Si Si Si O O Si Si O O O O O O Si O O O O O Si O Si Si O Si O O O O Hf O Hf Hf Hf O O O O O O Hf Hf Hf O O O Hf Hf Hf O O O O O Hf O O O O Hf Hf O O Hf O Hf O O O Hf Hf O O O Hf Hf O O Hf O Hf Hf O Hf O Hf O O O O O O O O O O O O O O Dy O Dy O O Dy O O O Y O Y Dy Dy O O O Dy", "tags": "00011101010000001100100100011011000111101101111110000000010110110001011022212212211211211212211211212222111122221212121212111122212211111111222211111111111111111111", "positions_angstrom": [[7.484, 8.54, 6.14], [7.099, 0.85, 6.129], [1.597, 6.34, 5.798], [2.526, 10.042, 12.544], [4.948, 4.93, 11.928], [6.181, 0.494, 12.039], [4.735, 9.194, 8.807], [1.87, 9.032, 13.6], [6.748, 2.186, 5.262], [8.792, 9.896, 11.896], [2.865, 2.581, 6.265], [6.34, 3.605, 7.373], [8.898, 7.745, 6.187], [1.711, 3.65, 5.829], [1.023, 4.974, 6.44], [5.766, 0.5, 7.029], [2.622, 5.838, 12.689], [7.99, 4.52, 12.659], [5.43, 6.338, 5.904], [4.28, 2.982, 5.625], [5.448, 2.695, 10.767], [6.027, 9.98, 8.279], [9.657, 0.68, 7.959], [9.801, 2.324, 11.386], [5.428, 6.012, 7.519], [2.886, 7.628, 7.755], [1.308, 4.886, 8.042], [4.197, 5.958, 12.938], [1.225, 6.33, 10.53], [9.919, 5.189, 6.248], [6.318, 0.531, 9.493], [4.586, 5.394, 14.42], [6.574, 5.019, 8.156], [10.076, 2.051, 8.753], [5.82, 3.424, 5.832], [1.506, 3.201, 10.043], [5.427, 1.084, 10.74], [10.449, 5.536, 12.724], [1.214, 6.361, 12.151], [6.456, 7.503, 5.474], [3.865, 0.675, 10.653], [9.172, 5.772, 10.46], [7.07, 8.876, 7.688], [0.974, 7.84, 12.866], [5.036, 4.219, 10.469], [6.312, 4.883, 9.725], [8.916, 5.696, 12.098], [2.492, 10.381, 10.959], [8.855, 9.224, 10.378], [3.097, 2.569, 7.865], [2.08, 8.963, 5.669], [1.762, 10.338, 6.499], [2.645, 7.499, 6.15], [8.332, 1.097, 7.149], [2.472, 10.2, 7.943], [7.482, 9.965, 5.329], [10.321, 6.966, 8.198], [2.574, 8.937, 10.185], [4.007, 6.961, 5.461], [10.312, 6.759, 9.817], [7.427, 8.527, 10.215], [2.395, 1.121, 5.744], [9.25, 10.16, 9.126], [3.694, 4.445, 9.581], [0.201, 0.15, 6.829], [9.241, 6.435, 7.077], [7.943, 5.784, 7.769], [0.338, 2.079, 10.223], [3.154, 8.936, 8.677], [10.107, 8.216, 10.459], [2.381, 3.797, 8.836], [5.884, 4.93, 5.176], [5.836, 4.415, 21.499], [5.838, 7.915, 21.492], [8.363, 0.922, 21.693], [6.87, 7.938, 19.381], [8.36, 7.92, 21.69], [4.579, 0.915, 23.076], [5.314, 0.824, 19.375], [9.829, 4.418, 23.088], [3.109, 7.912, 21.683], [3.574, 0.184, 18.848], [2.561, 6.105, 19.848], [0.589, 0.928, 21.495], [8.798, 0.748, 16.943], [6.562, 1.487, 17.917], [4.581, 4.413, 23.082], [8.638, 1.218, 18.837], [9.028, 8.768, 13.786], [5.869, 2.667, 23.456], [5.343, 8.068, 18.337], [0.585, 4.415, 21.505], [9.829, 7.918, 23.077], [6.233, 3.664, 18.18], [9.033, 4.558, 19.591], [3.43, 2.661, 23.511], [9.58, 7.762, 15.428], [1.155, 1.111, 17.247], [0.621, 9.67, 23.439], [10.054, 6.2, 19.473], [1.998, 9.666, 21.972], [0.587, 7.914, 21.494], [3.113, 0.918, 21.686], [3.43, 9.663, 23.497], [9.904, 2.842, 18.741], [1.571, 0.792, 19.129], [3.346, 4.248, 19.485], [6.98, 6.276, 15.676], [8.68, 6.173, 23.51], [9.833, 0.919, 23.08], [5.84, 0.925, 21.497], [1.993, 2.665, 21.985], [7.346, 6.056, 19.952], [5.869, 9.666, 23.444], [1.759, 9.348, 19.878], [7.245, 6.168, 21.981], [10.384, 0.67, 15.671], [8.361, 4.418, 21.702], [2.844, 8.316, 14.634], [3.431, 6.168, 23.508], [10.469, 8.203, 19.323], [7.248, 9.67, 21.98], [2.094, 2.6, 19.914], [8.528, 7.995, 18.228], [3.847, 4.938, 16.386], [7.562, 2.816, 19.859], [4.578, 7.913, 23.071], [1.993, 6.162, 21.984], [8.682, 9.669, 23.508], [8.591, 6.544, 16.742], [0.62, 6.17, 23.456], [7.245, 2.669, 21.987], [10.207, 5.469, 16.557], [10.004, 10.304, 19.253], [7.058, 8.903, 14.163], [1.108, 7.943, 17.774], [4.832, 2.732, 19.487], [4.839, 5.097, 18.391], [7.054, 9.963, 19.819], [2.078, 4.911, 15.477], [8.681, 2.668, 23.515], [5.869, 6.167, 23.448], [0.621, 2.665, 23.458], [3.11, 4.414, 21.699], [7.001, 2.336, 14.288], [8.794, 0.251, 14.388], [1.305, 6.932, 15.789], [8.36, 7.165, 12.618], [3.209, 7.911, 18.715], [10.53, 2.413, 15.034], [1.186, 0.691, 10.523], [6.629, 4.422, 14.376], [2.681, 3.848, 17.685], [0.653, 9.743, 14.409], [7.958, 4.712, 17.86], [6.428, 8.708, 12.054], [5.234, 9.912, 16.035], [8.248, 1.612, 12.645], [5.098, 8.027, 15.311], [0.74, 3.59, 16.665], [3.484, 6.869, 16.729], [5.543, 3.668, 16.322], [4.845, 7.429, 12.872], [6.874, 0.646, 15.658]]}, "notes_on_the_results": {"known_limit": "Where our DFT code holds a lanthanide's 4f shell in the core, it uses pslibrary's PAW files with an added f projector. That projector was set by agreement with VASP, so a repeat in VASP isn't wholly independent. "}, "run_times": ["melt and quench of 2 cells with the learned potential PET-MAD, 64 runs (164 atoms): 2,912 to 4,964 s each on 4 vCPUs (AMD EPYC, Intel Xeon).", "r²SCAN relaxation in our DFT code, 128 runs (164 atoms): 131 to 1,145 s each on 16 vCPUs (AMD EPYC, Intel Xeon).", "HSE06 single point in our DFT code, 4 runs (164 atoms): 548 to 1,209 s each on 16 vCPUs (AMD EPYC, Intel Xeon)."]}